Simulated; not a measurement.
{"formula": "C2S2Cl4", "space_group": "P2_1/c", "property": "band gap under pressure", "method": {"name": "r²SCAN+rVV10, from cells of slightly less and more volume with the shape and atoms relaxed, at 0 K", "program": "dft", "known_error": "In our tests of r²SCAN on nine mostly stiff crystals without moments, the gap's dE/d ln V was on average 1.0 eV from the measured one and its dE/dP 7 meV per GPa, though a soft crystal's error per GPa can be many times that."}, "notes": ["Its molecules, chains or layers are only weakly bound to one another, so the modulus, and any slope per GPa, is rough.", "The remaining notes are on the crystal's structure and ground state.", "In a crystal of molecules, the gap in r²SCAN+rVV10 was typically 35 to 45% narrower than by G₀W₀ in our tests."], "caution": "Some of these results are doubtful; see the notes after them.", "structure": {"cell": {"a": 6.296, "b": 5.929, "c": 9.292, "beta": 98.71}, "sites": [["C", "4e", 0.1713, 0.086, 0.0499], ["S", "4e", 0.0842, 0.5669, 0.3814], ["Cl", "4e", 0.2539, 0.1325, 0.5219], ["Cl", "4e", 0.3851, 0.5501, 0.6664]], "relaxed_in": "r²SCAN+rVV10", "starting_structure": "a calculated one from the Materials Project"}, "values": {"gap_slope_with_pressure_meV_per_GPa": -53.5, "gap_slope_with_log_volume_eV": 0.6, "least_direct_gap_slope_with_log_volume_eV": 0.84, "hydrostatic_bulk_modulus_GPa": 11.2}, "ground_state": {"method": "r²SCAN+rVV10", "program": "dft", "energy_above_hull_meV_per_atom": 214, "band_gap_eV": 3.13, "magnetic_order": "none"}, "notes_on_the_results": {"notes": ["With 2% less and more volume (steps of 0.02 in ln V), and the shape and atoms relaxed, the pressure changes by +0.24 and −0.20 GPa, which is a bulk modulus of 11.2 GPa. Each 1% of volume changes a by 0.14%, b by 0.41% and c by 0.46%, and the angles too.", "The r²SCAN+rVV10 gap changes by −14 meV when squeezed and by +10 meV when stretched, so dE/d ln V is 0.60 eV and dE/dP is −53.5 meV per GPa.", "The least direct gap changes by −17 meV when squeezed and by +16 meV when stretched, so its dE/d ln V is 0.84 eV and its dE/dP is −75.6 meV per GPa.", "A slope of under 1 eV in the volume is within the method's error, so even its sign is unsure."]}, "run_times": {"this_property": ["r²SCAN+rVV10 relaxation in a fixed cell, 9 runs (16 atoms, 120 k-points): from 7 s (1 step) to 45 s (5 steps) on 16 vCPUs, summing to 2.4 min.", "r²SCAN+rVV10 single point with band energies, 3 runs (16 atoms): from 7 s (36 k-points, bands at 47 k-points) to 10 s (24 k-points, bands at 68 k-points) on 16 vCPUs (Intel Xeon), summing to 25 s.", "Together these used 45 vCPU-minutes."]}}